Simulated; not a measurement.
{"formula": "Nb2V2W3", "space_group": "C2/m", "property": "electric field gradients and quadrupole couplings", "method": {"name": "r²SCAN", "program": "dft", "known_error": "In our tests on 74 crystals, none a known magnet or with a U, 83 quadrupole couplings lay typically 10% from the measured ones, but small ones can be far off, and in four salts with nearly degenerate d orbitals Fe's Mössbauer splittings were mostly 1.6 to 3 times too large."}, "notes": ["The gradients are for atoms at rest. Vzz is the tensor's principal value of largest size. A coupling is the size of eQVzz/h, for the isotope's tabulated quadrupole moment Q (Stone, IAEA, INDC(NDS)-0833, 2021). A site's number counts its element's sites in the structure's order.", "Spin–orbit coupling is left out, which can move the gradients at and beside W. In our tests it moved some heavy elements' by next to nothing, and Bi's in Bi₂Se₃ by over half.", "We haven't compared a gradient at W1 and W2 with measurement, so the known error doesn't cover it.", "The gradients are those of the magnetic state, whose order, uneven filling of the orbitals or slight distortion can give a site a gradient or an asymmetry that the structure's symmetry forbids. Where it makes a site's atoms differ, the largest is given. An NQR line leaves out the hyperfine field of that order, which would split it."], "caution": "Some of these results are doubtful; see the notes after them.", "values": {"sites": {"Nb": {"Vzz_1e21_V_per_m2": -2.95, "asymmetry": 0.71, "Vzz_axis": "towards a neighbouring W", "isotope": "93Nb", "quadrupole_coupling_size_MHz": 22.8, "highest_NQR_line_MHz": 3.65}, "V": {"Vzz_1e21_V_per_m2": -0.98, "asymmetry": 0.68, "isotope": "51V", "quadrupole_coupling_size_MHz": 1.23, "highest_NQR_line_MHz": 0.251}, "W1": {"Vzz_1e21_V_per_m2": -9.44, "asymmetry": 0.89}, "W2": {"Vzz_1e21_V_per_m2": -3.63, "asymmetry": 0.35}}}, "structure": {"cell": {"a": 18.168, "b": 4.433, "c": 2.75, "beta": 95.54}, "sites": [["Nb", "4i", 0.1399, 0, 0.4241], ["V", "4i", 0.4321, 0, 0.2855], ["W", "2a", 0, 0, 0], ["W", "4i", 0.2866, 0, 0.8606]], "relaxed_in": "r²SCAN", "starting_structure": "a calculated one from the Alexandria database"}, "ground_state": {"method": "r²SCAN", "program": "dft", "energy_above_hull_meV_per_atom": 68, "magnetic_order": "ferromagnetic", "kind_of_order_is_decided_in_this_method": false}, "notes_on_the_results": {"notes": ["By Löwdin's projections, Nb's d orbitals hold 4.47 electrons, and dxy + dx²−y² − (dxz + dyz)/2 − dz² is +0.03, with z along the axis of Vzz. These counts move charge from anions to cations, so they compare only between sites with like neighbours, and to about 0.03 electron. A positive imbalance makes Vzz more positive, but uneven p orbitals, which aren't counted, often outweigh it.", "At V, W1 and W2, a coarser mesh of k-points may change the gradient by up to a quarter, or by 0.04 × 10²¹ V/m² where it is small.", "Where the asymmetry is near 1, Vzz's sign and axis say little.", "The remaining notes are on the crystal's structure and ground state.", "The magnetic order is undecided, since the lowest states are too close to rank with confidence. DFT often gives a metal weak moments that the real one lacks, so this one's may not be real."]}, "run_times": {"this_property": ["r²SCAN single point with electric field gradients, 2 runs (7 atoms, spin-polarised): 76 s (1,800 k-points) and 2.2 min (3,750 k-points) on 16 vCPUs (Intel Xeon).", "r²SCAN single point (7 atoms, 864 k-points, spin-polarised): 82 s on 16 vCPUs (Intel Xeon).", "Together these used 78 vCPU-minutes."]}}